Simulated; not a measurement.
{"formula": "La5AlSi2", "space_group": "I4/mcm", "property": "magnetic ground state among collinear orders", "method": {"name": "r²SCAN", "program": "dft", "known_error": "On metals with no moment on V to Ni or in an f shell in our tests, it told rightly whether a magnet has a net moment or is an antiferromagnet in 4 of 7, gave moments to 7 of 18 that have no magnetic order, and made weak magnets' moments several times too large. Its competing phases and elements may have used any of our builds. Put on one zero, their energies agreed within 0.13 meV per atom in nine of ten, but about one magnetic run in fifty ended in another state."}, "notes": ["The moments are spins alone, and a site's is that within a sphere whose radius is about 0.4 of its atom's shortest bond.", "A label such as La1 counts that element's sites, in the structure's order.", "The polarisation is averaged over about 0.1 eV."], "caution": "Some of these results are doubtful; see the notes after them.", "values": {"magnetic_order": "ferromagnetic", "kind_of_order_is_decided_in_this_method": true, "net_moment_μB_per_formula_unit": 0.12, "magnetisation_T": 0.006, "site_moments_μB": {"La1": 0.18}, "spin_polarisation_at_fermi_level_percent": 29, "list_of_orders": [{"order": "parallel spins", "energy_meV_per_magnetic_atom": 0}, {"order": "no moments", "energy_meV_per_magnetic_atom": 17.2}]}, "structure": {"cell": {"a": 8.096, "c": 14.396}, "sites": [["La", "4c", 0, 0, 0], ["La", "16l", 0.1799, 0.6799, 0.1435], ["Al", "4a", 0, 0, 0.25], ["Si", "8h", 0.3893, 0.8893, 0]], "relaxed_in": "r²SCAN", "starting_structure": "a calculated one from the Alexandria database"}, "ground_state": {"method": "r²SCAN", "program": "dft", "energy_above_hull_meV_per_atom": 8}, "notes_on_the_results": {"notes": ["By their coarse meshes of k-points, the list's energies can be several meV off.", "DFT often gives a metal weak moments that the real one lacks, so this one's may not be real.", "This is the lowest state found from nine collinear starts. The list's distances and energies, per magnetic atom, are from rougher runs with fewer k-points, on the structure relaxed from parallel spins. With the two compared states relaxed and with the full k-points, the best other state lies 22 meV per magnetic atom higher. The atoms that count as magnetic here are 1/5 of the La."]}}